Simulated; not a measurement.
{"series": "Wet etching by water, with no further water molecules: Si–NHSiH₃, with NH₂ or OH on the centre", "what_changes": "the number of OH groups on the centre", "about": "These values are gathered from the members' own records, and the series may have further members that aren't given here. A pair of members is compared in the methods that have both. The methods disagree on it if two put it in opposite orders, each by more than any stated margin, and it's otherwise too close to tell if one is within that margin. Signs are counted likewise. A percentage is null where the mean size is within the margin. Agreement between methods doesn't show that they're right.", "quantities": [{"quantity": "the free-energy barrier at 25 °C, in kJ/mol, as the largest rise from the separate reactants, their complex or an intermediate", "methods_and_checks": ["Each cluster is a free molecule, whose name gives the bond that breaks after a dash, or as atoms 1 and 2 of its SMILES, and one step's rate isn't a film's etch rate. The functionals' values are def2-TZVPD single points by PySCF 2.15.1, in SMD water unless another continuum is named, on B3LYP-D4's structures, which a learned potential proposed, and with B3LYP-D4's vibrations. Any CCSD(T) is Psi4 1.11's DLPNO, with MP2's correction to the basis limit and ωB97M-V's solvation. The separate reactants are the cluster alone, and the etchant with its waters, each at 1 mol/L but for water, which is pure. Every method's barrier is along the path whose top is the lowest found by ωB97M-V, though it may start from a minimum beside that path, and every method's highest free energy is on that same path, which needn't be the lowest by the other methods. These calculations missed their check against measurements. ωB97M-V's barriers are 13 kJ/mol (17%) off on average for molecules in water, and order 49 of 53 clearly different pairs rightly, but its differences are about as far off as the measured ones are large. Against films' etch rates it's 27 kJ/mol (30%) off for Si, Ge and their compounds, and 44 (54%) too low for metals' oxides. It orders only 24 of 35 clear pairs of films rightly, and wrongly makes nitride faster than silica in dilute HF, and Ge slower than Si in H₂O₂."]}, {"quantity": "the path's highest free energy above the separate reactants at 25 °C, in kJ/mol", "methods_and_checks": ["Each cluster is a free molecule, whose name gives the bond that breaks after a dash, or as atoms 1 and 2 of its SMILES, and one step's rate isn't a film's etch rate. The functionals' values are def2-TZVPD single points by PySCF 2.15.1, in SMD water unless another continuum is named, on B3LYP-D4's structures, which a learned potential proposed, and with B3LYP-D4's vibrations. Any CCSD(T) is Psi4 1.11's DLPNO, with MP2's correction to the basis limit and ωB97M-V's solvation. The separate reactants are the cluster alone, and the etchant with its waters, each at 1 mol/L but for water, which is pure. Every method's barrier is along the path whose top is the lowest found by ωB97M-V, though it may start from a minimum beside that path, and every method's highest free energy is on that same path, which needn't be the lowest by the other methods. These calculations missed their check against measurements. ωB97M-V's barriers are 13 kJ/mol (17%) off on average for molecules in water, and order 49 of 53 clearly different pairs rightly, but its differences are about as far off as the measured ones are large. Against films' etch rates it's 27 kJ/mol (30%) off for Si, Ge and their compounds, and 44 (54%) too low for metals' oxides. It orders only 24 of 35 clear pairs of films rightly, and wrongly makes nitride faster than silica in dilute HF, and Ge slower than Si in H₂O₂."], "members": [{"member": "Si(NH₂)₂(OH)–NHSiH₃", "ωB97M-V": 95.1, "PBE0-D3(BJ)": 90.8, "r²SCAN-D4": 86.2, "LC-ωPBE-D3(BJ)": 94.0, "CCSD(T)": 103.0, "ωB97M-V in C-PCM": 107.3}, {"member": "Si(OH)₃–NHSiH₃", "ωB97M-V": 123.5, "PBE0-D3(BJ)": 128.6, "r²SCAN-D4": 121.1, "LC-ωPBE-D3(BJ)": 131.6, "CCSD(T)": 131.4, "ωB97M-V in C-PCM": 139.7}], "agreement": {"margin": 4.0, "all methods": {"on_each_member's_sign": {"agree": 2, "disagree": 0}, "on_each_pair's_order": {"agree": 1, "disagree": 0}}, "PBE0-D3(BJ) against ωB97M-V": {"on_each_member's_sign": {"agree": 2, "disagree": 0}, "on_each_pair's_order": {"agree": 1, "disagree": 0}, "mean_difference": 0.4, "mean_absolute_difference_as_percent_of_the_mean_size": 4.3, "mean_absolute_difference_in_changes_between_members_as_percent_of_their_mean_size": 33.1}, "r²SCAN-D4 against ωB97M-V": {"on_each_member's_sign": {"agree": 2, "disagree": 0}, "on_each_pair's_order": {"agree": 1, "disagree": 0}, "mean_difference": -5.65, "mean_absolute_difference_as_percent_of_the_mean_size": 5.2, "mean_absolute_difference_in_changes_between_members_as_percent_of_their_mean_size": 22.9}, "LC-ωPBE-D3(BJ) against ωB97M-V": {"on_each_member's_sign": {"agree": 2, "disagree": 0}, "on_each_pair's_order": {"agree": 1, "disagree": 0}, "mean_difference": 3.5, "mean_absolute_difference_as_percent_of_the_mean_size": 4.2, "mean_absolute_difference_in_changes_between_members_as_percent_of_their_mean_size": 32.4}, "CCSD(T) against ωB97M-V": {"on_each_member's_sign": {"agree": 2, "disagree": 0}, "on_each_pair's_order": {"agree": 1, "disagree": 0}, "mean_difference": 7.9, "mean_absolute_difference_as_percent_of_the_mean_size": 7.2, "mean_absolute_difference_in_changes_between_members_as_percent_of_their_mean_size": 0.0}, "ωB97M-V in C-PCM against ωB97M-V": {"on_each_member's_sign": {"agree": 2, "disagree": 0}, "on_each_pair's_order": {"agree": 1, "disagree": 0}, "mean_difference": 14.2, "mean_absolute_difference_as_percent_of_the_mean_size": 13.0, "mean_absolute_difference_in_changes_between_members_as_percent_of_their_mean_size": 14.1}}}, {"quantity": "the free energy of the whole reaction with the neutral reagent, between separate molecules with no explicit water at 25 °C, in kJ/mol", "methods_and_checks": ["Each cluster is a free molecule, whose name gives the bond that breaks after a dash, or as atoms 1 and 2 of its SMILES, and one step's rate isn't a film's etch rate. The functionals' values are def2-TZVPD single points by PySCF 2.15.1, in SMD water unless another continuum is named, on B3LYP-D4's structures, which a learned potential proposed, and with B3LYP-D4's vibrations. Any CCSD(T) is Psi4 1.11's DLPNO, with MP2's correction to the basis limit and ωB97M-V's solvation. The separate reactants are the cluster alone, and the etchant with its waters, each at 1 mol/L but for water, which is pure.", "Against eight measured equilibria, ωB97M-V's net reactions are 28 kJ/mol (109%) too favourable for the four in which HF replaces a borate's OH, and 6 (47%) off on average for the rest."], "members": [{"member": "Si(NH₂)₂(OH)–NHSiH₃", "ωB97M-V": -39.7, "PBE0-D3(BJ)": -37.1, "r²SCAN-D4": -42.0, "LC-ωPBE-D3(BJ)": -36.2, "CCSD(T)": -38.1, "ωB97M-V in C-PCM": -42.7}, {"member": "Si(OH)₃–NHSiH₃", "ωB97M-V": -37.4, "PBE0-D3(BJ)": -35.2, "r²SCAN-D4": -40.4, "LC-ωPBE-D3(BJ)": -33.6, "CCSD(T)": -36.3, "ωB97M-V in C-PCM": -41.5}], "agreement": {"margin": 4.0, "all methods": {"on_each_member's_sign": {"agree": 2, "disagree": 0}, "on_each_pair's_order": {"agree": 0, "disagree": 0, "too_close_to_tell": 1}}, "PBE0-D3(BJ) against ωB97M-V": {"on_each_member's_sign": {"agree": 2, "disagree": 0}, "on_each_pair's_order": {"agree": 0, "disagree": 0, "too_close_to_tell": 1}, "mean_difference": 2.4, "mean_absolute_difference_as_percent_of_the_mean_size": 6.2, "mean_absolute_difference_in_changes_between_members_as_percent_of_their_mean_size": null}, "r²SCAN-D4 against ωB97M-V": {"on_each_member's_sign": {"agree": 2, "disagree": 0}, "on_each_pair's_order": {"agree": 0, "disagree": 0, "too_close_to_tell": 1}, "mean_difference": -2.65, "mean_absolute_difference_as_percent_of_the_mean_size": 6.9, "mean_absolute_difference_in_changes_between_members_as_percent_of_their_mean_size": null}, "LC-ωPBE-D3(BJ) against ωB97M-V": {"on_each_member's_sign": {"agree": 2, "disagree": 0}, "on_each_pair's_order": {"agree": 0, "disagree": 0, "too_close_to_tell": 1}, "mean_difference": 3.65, "mean_absolute_difference_as_percent_of_the_mean_size": 9.5, "mean_absolute_difference_in_changes_between_members_as_percent_of_their_mean_size": null}, "CCSD(T) against ωB97M-V": {"on_each_member's_sign": {"agree": 2, "disagree": 0}, "on_each_pair's_order": {"agree": 0, "disagree": 0, "too_close_to_tell": 1}, "mean_difference": 1.35, "mean_absolute_difference_as_percent_of_the_mean_size": 3.5, "mean_absolute_difference_in_changes_between_members_as_percent_of_their_mean_size": null}, "ωB97M-V in C-PCM against ωB97M-V": {"on_each_member's_sign": {"agree": 2, "disagree": 0}, "on_each_pair's_order": {"agree": 0, "disagree": 0, "too_close_to_tell": 1}, "mean_difference": -3.55, "mean_absolute_difference_as_percent_of_the_mean_size": 9.2, "mean_absolute_difference_in_changes_between_members_as_percent_of_their_mean_size": null}}}]}